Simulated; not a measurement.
{"formula": "Gd2O3", "space_group": "Ia-3", "property": "barrier to an ion's migration", "of": {"ion": "O", "charge": -2, "mechanism": "vacancy", "path": "the easiest"}, "method": {"name": "r²SCAN in a supercell, on paths from nudged elastic bands in the learned potential PET-OMat", "program": "The DFT code, with UPET 0.3.1 and ASE 3.30 for the paths", "known_error": "For doubly charged ions in magnets we have compared only two barriers with measurements, and r²SCAN+U was within the measured range for Co in CoO, and 0.4 eV above it for Ni in NiO, where half of that came from a saddle that ended in a higher electronic state."}, "notes": ["The barrier is the least energy, above the lowest form of one isolated vacancy, at which the hops that were found join into an endless path. The energy to make the vacancy, its binding to other defects, and zero-point motion are left out.", "The supercell has 80 atoms and repeats every 10.8 Å, with the crystal's lattice held. The vacancy is made by removing O²⁻, against a uniform background charge, so no polaron goes with it.", "The potential's own values come from structures that the learned potential PET-OMat relaxed and DFT didn't. The potential was trained on PBE, and has no notion of charge.", "Fixed settings of the search for hops, unless a run says otherwise: BFGS relaxes the defect's forms to 0.015 eV/Å or for 150 steps, whichever comes first. A band starts with 5 to 9 images between its ends, and has springs of 1 eV/Å² and the improved tangent. FIRE moves it to 0.3 eV/Å or for 25 steps, and then, with its top image climbing and looser limits for the others, to 0.04 eV/Å or for 80 steps. A band that passes a resting place is split there. A top image that hasn't settled is then moved on its own, by BFGS. A hop is given up if its ends relax to other places, if over 0.12 eV/Å is left on its top image, or if an atom jumps over 2.2 Å between images. In a larger cell BFGS relaxes each form and saddle to 0.01 eV/Å or for 110 steps, with a saddle kept from moving along its band. Any band still running 120 minutes into the search is stopped, and so is any relaxation at 180 minutes.", "Fixed settings of DFT's correction of a hop: it takes up to 10 quasi-Newton steps, which start from the potential's force constants and move no atom over 0.2 Å. They end once the next is predicted to change the energy by under 0.02 eV, or 0.06 after the last that is allowed, and that change is added. A saddle whose first forces reach 0.15 eV/Å (rms) is also tested by a step off it, if any step is left.", "The remaining notes are on the crystal's structure and ground state.", "The gap in r²SCAN is typically 20 to 30% too narrow, by our tests.", "r²SCAN can choose the wrong magnetic order, or give one to a crystal that really has none."], "caution": "Some of these results are doubtful; see the notes after them.", "structure": {"cell": {"a": 10.801}, "sites": [["Gd", "8a", 0, 0, 0], ["Gd", "24d", 0.2813, 0, 0.25], ["O", "48e", 0.0993, 0.1408, 0.6292]], "relaxed_in": "r²SCAN", "starting_structure": "a measured one from the Crystallography Open Database"}, "values": {"barrier_eV": 0.94, "path_crosses_the_crystal": "in all three directions", "hops_calculated_in_DFT": [{"between": "two O sites", "length_Å": 3.19, "direction": "along ⟨110⟩", "saddle_above_the_lowest_form_eV": 0.59}, {"between": "two O sites", "length_Å": 2.97, "saddle_above_the_lowest_form_eV": 0.94}, {"between": "two O sites", "length_Å": 2.97, "saddle_above_the_lowest_form_eV": 1.08}], "neighbours_of_the_moving_ion": {"at_the_limiting_saddle": "2 Gd at 2.12 to 2.15 Å and 3 O at 2.87 to 3.25 Å", "nearest_other_atom_there": "Gd at 3.08 Å", "nearest_Gd_there_had_they_not_moved": "1.82 to 1.95 Å", "nearest_Gd_when_it_is_on_its_lattice_site": "4 at 2.29 to 2.38 Å"}, "by_the_learned_potential_alone": {"barrier_without_size_correction_eV": 1.12, "energies_along_the_limiting_hop_without_size_correction_eV": [0.0, 0.32, 0.83, 1.12, 0.84, 0.36, 0.0], "limiting_hop_bows_by_Å": 0.5}}, "ground_state": {"method": "r²SCAN", "program": "dft", "energy_above_hull_meV_per_atom": 0, "magnetic_order": "ferrimagnetic", "kind_of_order_is_decided_in_this_method": false}, "notes_on_the_results": {"notes": ["The barrier isn't corrected for the strain between the defect and its periodic copies, which is often worth 0.1 eV. The potential's correction, from a cell of 320 atoms (18.7 Å), wasn't applied, since the potential is too far from r²SCAN here. By a sum over point charges, the charge's interaction with its copies makes the barrier too high by about 0.5 eV divided by the static permittivity, which wasn't calculated.", "The supercell's net moment is 0.0 μB with the vacancy at rest, and 0.0 at the saddle. Each was started from one pattern of spins, and other states of the spins or orbitals, which weren't searched, could shift the barrier.", "On the potential's vacancy and saddle, r²SCAN found forces of 0.28 eV/Å (rms). Relaxing them in r²SCAN moved atoms by up to 0.15 Å. That took 2 steps for the vacancy and 1 step for the saddle.", "The saddle that limits the potential's easiest path in the larger cell lies there at 0.94 eV, against 1.12 eV in the supercell, so the cell's size may matter more than usual. PET-OMat takes no spins as input, and learned mostly from parallel ones.", "In the supercell the potential has 1.12 eV for the saddle that limits its own easiest path, and on the same structures, with no atom moved, a second potential, MACE-MPA-0, has 0.88 eV.", "The search follows a limited number of forms and hops, and can miss a lower path. Of 8 candidate hops, 6 were followed to a saddle.", "The remaining notes are on the crystal's structure and ground state.", "The magnetic order is undecided, since the lowest states are too close to rank with confidence. Its opposed Gd moments are equal, as in an antiferromagnet, and it counts as ferrimagnetic only because no symmetry relates their sites."]}, "run_times": {"this_property": ["The learned potential PET-OMat, relaxations and nudged elastic bands for a vacancy's hops (79 atoms, at least 6 paths, minima and saddles relaxed again with 319 atoms): 4.8 min on 16 vCPUs (Intel Xeon).", "The learned potential PET-OMat, finite-difference Hessian to precondition DFT's steps, 4 runs (79 atoms): 39 to 49 s each on 4 vCPUs, summing to 3.0 min.", "r²SCAN single point, 9 runs (79 atoms, 1 k-point, spin-polarised, charged cell): 20 to 29 s each on 16 vCPUs (AMD EPYC), summing to 3.6 min.", "Together these used 2.5 vCPU-hours."]}}